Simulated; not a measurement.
{"formula": "HfZr8Co2", "space_group": "P-1", "property": "relaxed structure and formation energy", "method": {"name": "r²SCAN", "program": "dft", "known_error": "On alloys and other crystals with few anions or none in our tests, it missed measured formation enthalpies by 0.05 eV per atom and volumes by 1.5% on average. Its competing phases and elements may have used any of our builds. Put on one zero, their energies agreed within 0.13 meV per atom in nine of ten, but about one magnetic run in fifty ended in another state."}, "notes": ["A learned potential took the relaxation's first steps, and DFT finished it. No distortion of lower symmetry was looked for, except any that an order of spins or orbitals brings, so the crystal may be unstable against one.", "The values with spin–orbit coupling rest on a further run, with no atom moved. All the others leave it out.", "The hull is built from a list of measured and predicted phases of these elements, in the same method. Most of those were relaxed by a learned potential and then loosely by DFT, which in a few left the potential's cell as it was.", "In our tests the cohesive energies of 22 transition metals missed by 0.4 eV per atom on average, and a compound carries its elements' errors in proportion.", "The states at the Fermi level are averaged over about 0.1 eV.", "A label such as Zr1 counts that element's sites, in the structure's order.", "The formation energy is relative to hcp Hf, ω-Zr (lower in r²SCAN than its usual form) and ferromagnetic fcc Co (lower in r²SCAN than its usual form).", "Our list of phases has no other structure of this formula, so none was compared.", "r²SCAN puts the magnetic metals Cr, Fe and Co too low in energy beside many of their compounds, so one that has been made can seem unstable, most of all where that element is among its competing phases. In our tests, the formation energies of CoSb, Co₂P, Zr₂Co, HfCo₂, FeGe, FeSi and Cr₃Si lay about 0.1 to 0.2 eV per atom above measured ones, but those of Pt's alloys with Cr or Fe (CrPt₃, FePt, FePt₃ and Fe₃Pt) lay about as far below."], "structure": {"cell": {"a": 5.517, "b": 6.069, "c": 7.826, "alpha": 111.01, "beta": 107.29, "gamma": 93.52}, "sites": [["Hf", "1a", 0, 0, 0], ["Zr", "2i", 0.2309, 0.0762, 0.4427], ["Zr", "2i", 0.2438, 0.3563, 0.8588], ["Zr", "2i", 0.2559, 0.5172, 0.3268], ["Zr", "2i", 0.3592, 0.8278, 0.7658], ["Co", "2i", 0.3148, 0.7674, 0.1316]], "relaxed_in": "r²SCAN", "before_relaxation": {"source": "a calculated one from the Alexandria database", "space_group": "P-1", "cell": {"a": 5.506, "b": 6.105, "c": 7.825, "alpha": 110.78, "beta": 107.09, "gamma": 93.92}, "sites": [["Hf", "1a", 0, 0, 0], ["Zr", "2i", 0.231, 0.0786, 0.4449], ["Zr", "2i", 0.2397, 0.3551, 0.8599], ["Zr", "2i", 0.2576, 0.5165, 0.3283], ["Zr", "2i", 0.3574, 0.8248, 0.7656], ["Co", "2i", 0.3149, 0.7695, 0.1329]]}}, "values": {"formation_energy_eV_per_atom": -0.023, "energy_above_hull_meV_per_atom": 110, "cohesive_energy_eV_per_atom": 5.6, "band_gap_eV": 0.0, "states_at_fermi_level_per_eV_per_atom": 0.93, "unenhanced_sommerfeld_coefficient_mJ_per_K2_per_mol_of_atoms": 2.18, "density_g_per_cm3": 7.43, "volume_Å3_per_atom": 20.85, "magnetic_order": "none", "formation_energy_with_spin_orbit_eV_per_atom": -0.026, "band_gap_with_spin_orbit_eV": 0.0, "states_at_fermi_level_with_spin_orbit_per_eV_per_atom": 0.93, "dimensions_of_bonding": 3, "is_polar": false, "nearest_neighbours_Å": {"Hf–Co": 2.52, "Zr–Co": 2.55}, "neighbours": {"Hf": "2 Co at 2.52 Å (180° apart) and 10 Zr at 3.07 to 3.36 Å [distorted icosahedron]", "Zr1": "2 Co at 2.68 and 3.28 Å, 10 Zr at 3.06 to 3.37 Å and 1 Hf at 3.16 Å", "Zr2": "3 Co (1 at 2.55, 1 at 2.58 and 1 at 3.16 Å, the nearest two 109° apart), 9 Zr at 2.97 to 3.67 Å and 1 Hf at 3.15 Å", "Zr3": "1 Co at 2.58 Å, 10 Zr at 3.00 to 3.64 Å and 1 Hf at 3.15 Å", "Zr4": "2 Co at 2.66 and 3.09 Å, 2 Hf at 3.07 and 3.36 Å and 10 Zr at 3.12 to 3.67 Å", "Co": "1 Hf at 2.52 Å and 8 Zr (5 at 2.55 to 2.68 and 3 at 3.09 to 3.28 Å)"}, "lowest_mixture_of_other_formulas": [{"formula": "Zr", "share_of_atoms": 0.636}, {"formula": "HfCo", "space_group": "Pm-3m", "share_of_atoms": 0.182, "formation_energy_eV_per_atom": -0.412, "structure_is_from": "the Materials Project"}, {"formula": "ZrCo", "space_group": "Pm-3m", "share_of_atoms": 0.182, "formation_energy_eV_per_atom": -0.318, "structure_is_from": "the Materials Project"}], "energy_above_that_mixture_meV_per_atom": 110}, "notes_on_the_results": {"notes": ["No lower state came from starting with parallel or opposed spins."]}, "run_times": {"relaxation_and_ground_state": ["The learned potential PET-OMat, first guess at the structure, which DFT may not use (11 atoms): 9 s on 4 vCPUs (AMD EPYC).", "r²SCAN single point (11 atoms, 48 k-points, spin-polarised): 52 s on 4 vCPUs (AMD EPYC).", "r²SCAN single point, 23 runs: from 10 s (11 atoms, 200 k-points, light settings) to 65 s (22 atoms, 100 k-points, spin-polarised, light settings) on 16 vCPUs (AMD EPYC), summing to 12 min.", "r²SCAN relaxation (11 atoms, 180 k-points, 8 steps): 36 s on 16 vCPUs (AMD EPYC).", "r²SCAN single point with band energies (11 atoms, 225 k-points, bands at 484 k-points): 34 s on 16 vCPUs (AMD EPYC).", "r²SCAN single point with density of states (11 atoms, 96 k-points, 768-point k-mesh for the density of states): 17 s on 16 vCPUs (AMD EPYC).", "r²SCAN+SOC single point with density of states (11 atoms, 96 k-points, 768-point k-mesh for the density of states): 87 s on 16 vCPUs (AMD EPYC).", "Together these used 4.0 vCPU-hours."]}}